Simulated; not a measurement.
{"formula": "CaCu3Ga2Ru2O12", "space_group": "C2/m", "property": "band gap", "method": {"name": "HSE06, without phonons or spin–orbit coupling", "program": "dft", "known_error": "In our tests on 44 magnetic insulators of 3d metals, HSE06 missed the measured gap, mostly an edge of absorption, by 0.7 eV on average, and was usually too wide."}, "notes": ["Coordinates of k are in the reciprocal axes of the conventional cell.", "The remaining notes are on the crystal's structure and ground state.", "r²SCAN binds monovalent Cu in oxides too weakly against divalent Cu and the metal, by about 0.1 eV for each Cu atom in our test against measurement. So it makes Cu₂O unstable against CuO and Cu, though the real one is stable.", "r²SCAN can choose the wrong magnetic order, or give one to a crystal that really has none."], "caution": "Some of these results are doubtful; see the notes after them.", "values": {"band_gap_eV": 1.23, "gap_type": "direct", "valence_top_at": "zone-boundary point k = (1, 0, −0.5)", "conduction_bottom_at": "zone-boundary point k = (1, 0, −0.5)", "least_direct_gap_eV": 1.23}, "structure": {"cell": {"a": 10.428, "b": 7.316, "c": 7.384, "beta": 134.8}, "sites": [["Ca", "2a", 0, 0, 0], ["Cu", "2b", 0, 0.5, 0], ["Cu", "2c", 0, 0, 0.5], ["Cu", "2d", 0, 0.5, 0.5], ["Ga", "4f", 0.25, 0.25, 0.5], ["Ru", "4e", 0.25, 0.25, 0], ["O", "4i", 0.1751, 0, 0.4802], ["O", "4i", 0.1735, 0, 0.8677], ["O", "8j", 0.0039, 0.3072, 0.8299], ["O", "8j", 0.1922, 0.3238, 0.696]], "relaxed_in": "r²SCAN", "starting_structure": "a calculated one from the Materials Project"}, "ground_state": {"method": "r²SCAN", "program": "dft", "energy_above_hull_meV_per_atom": 7, "band_gap_eV": 0.13, "magnetic_order": "ferrimagnetic"}, "notes_on_the_results": {"notes": ["Both edges belong to the minority spin.", "HSE06 can hold up moments and open a false gap in a compound of a 4d or 5d metal that is really a metal, as many ruthenates and molybdates are.", "The remaining notes are on the crystal's structure and ground state.", "Another structure of this formula, one from the Materials Project in space group Pn-3, lies 7 meV per atom below the crystal.", "The ground state leaves out spin–orbit coupling, which is strong on Ru, and can change or remove the moments, and with them the order and any gap."]}, "run_times": {"this_property": ["HSE06 single point with band energies (20 atoms, 32 k-points, bands at 1 k-point, spin-polarised): 89 s on 16 vCPUs (AMD EPYC)."]}}